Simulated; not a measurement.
{"formula": "Sb2Te3", "space_group": "C2/m", "property": "point defect", "of": {"defect": "Te on Sb's site", "site": ["Sb", "4i", 0.2352, 0, 0.6837]}, "method": {"name": "HSE06 supercell at one k-point, with the atoms held where r²SCAN+rVV10 left them after a search in PBEsol, and corrected for its size", "program": "VASP 6.6.1, with our DFT code for the band gap and the permittivities, our DFT code for the step to the valence-band top, and pydefect 0.10.1 for the correction", "known_error": "This sort of defect wasn't checked systematically, but donors' levels deeper than 0.1 eV were 0.3 eV from measured ones on average, and anion vacancies' 0.5 eV. Any check of this hybrid's levels against measurement, here or in the notes, used r²SCAN's step from the supercell's highest filled level to the valence-band top. None was repeated with the hybrid's own step, which is used here. That step is calculated in our DFT code, and is taken to be the same in VASP."}, "notes": ["Charges from +1 to −1 were calculated, in a supercell of 50 atoms whose images lie 10.2 Å apart. There, at one mean-value k-point, away from Γ, VASP relaxed ten defect structures with PBEsol, and then, with r²SCAN+rVV10, the best at each charge that the defect held. A relaxation stops, often at its first step in the second functional, once it is predicted to gain under 4 meV more in the first or 8 meV in the second, and that gain is counted. One that runs out of steps may have up to 50 meV left. The size correction (after Kumagai and Oba) uses a static permittivity of 17 to 183 by axis, from our DFT code's perturbation theory with r²SCAN. That functional gives this crystal a direct gap of only 0.43 eV, so the permittivity is a rough one, from a coarse k-mesh that avoids the points of high symmetry. Of two sites it is on the one that is lowest at a charge of +1, by 0.15 eV in PBEsol. Its other charges were started only there, and on another site its levels may differ.", "Only the nearest neighbours are listed, so longer bonds may be left out.", "The remaining notes are on the crystal's structure and ground state.", "Without spin–orbit coupling, a narrow gap in r²SCAN+rVV10 of a compound of Sb, Te, Hg or Tl can be too wide as well as too narrow.", "With spin–orbit coupling a gap in r²SCAN+rVV10 is usually too narrow, so it needn't be nearer the real one than the gap without."], "caution": "Some of these results are doubtful; see the notes after them.", "structure": {"cell": {"a": 15.457, "b": 4.247, "c": 10.175, "beta": 95.4}, "sites": [["Sb", "4i", 0.0185, 0, 0.2855], ["Sb", "4i", 0.2352, 0, 0.6837], ["Te", "4i", 0.1698, 0, 0.1454], ["Te", "4i", 0.3638, 0, 0.5035], ["Te", "4i", 0.427, 0, 0.1381]], "relaxed_in": "r²SCAN+rVV10", "starting_structure": "a calculated one from the Materials Project"}, "values": {"host_band_gap_eV": 0.52, "stable_charges": [1, -1], "further_charges_may_be_stable": true, "transition_levels": [{"charges": "+1/-1", "above_valence_band_eV": 0.43, "below_conduction_band_eV": 0.08}]}, "ground_state": {"method": "r²SCAN+rVV10", "program": "our DFT code", "energy_above_hull_meV_per_atom": null, "magnetic_order": "none"}, "notes_on_the_results": {"notes": ["VASP then ran HSE06 on three of the defect's structures and on the perfect cell, with the atoms held. Those are the states that were stable in r²SCAN or might become so, and the hybrid hasn't tested any other charge. The valence-band top is the perfect cell's highest level, moved by HSE06's own step from its k-point to the true top, and the gap of 0.5 eV is HSE06's by our DFT code. These values leave out spin–orbit coupling, which narrows the ground state's gap by 0.11 eV. The step from the perfect cell's highest filled level to the valence-band top is 0.30 eV, by two HSE06 runs in our DFT code on r²SCAN+rVV10's structures: the perfect supercell at its one k-point, and the crystal's own cell on a k-mesh. Having only one k-point shifts that level, usually downwards through the exact exchange, and counting the step from it cancels that error.", "As the Fermi level rises through the gap, the defect's charge goes from +1 to −1. (+1/−1) lies 0.43 eV above the valence-band top and 0.08 eV below the conduction-band bottom. It takes more than one electron at once, but there the charge 0 lies 0.08 eV higher by a hydrogen-like estimate, so near that a negative U isn't shown.", "Counting from the valence-band top, the study from r²SCAN+rVV10's energies, in the same gap, has (+1/−1) at 0.37 eV.", "At a charge of +1, it has 5 Te at 3.00 to 3.05 Å, where Sb had 5 Te at 2.83 to 3.15 Å, and lies 0.3 Å off the site. At a charge of −1, it has 5 Te at 2.96 to 3.43 Å and 1 Sb at 3.29 Å, where Sb had 5 Te at 2.83 to 3.15 Å.", "The level (+1/−1) lies so near the conduction-band bottom that the charge −1 may not be stable."]}, "run_times": {"this_property": ["Our DFT code, r²SCAN single point, 2 runs (10 atoms): 9 s (36 k-points) and 16 s (120 k-points) on 4 vCPUs (AMD EPYC).", "Our DFT code, r²SCAN single point with band energies, 4 runs (10 atoms, 81 k-points): from 7 s (bands at 68 k-points) to 13 s (bands at 132 k-points) on 16 vCPUs (AMD EPYC), summing to 39 s.", "Our DFT code, r²SCAN single point with band energies, 3 runs (10 atoms): from 7 s (60 k-points, bands at 4 k-points) to 18 s (81 k-points, bands at 30 k-points) on 4 vCPUs (AMD EPYC), summing to 38 s.", "Our DFT code, HSE06 single point with band energies (10 atoms, 60 k-points, bands at 11 k-points): 5.7 min on 16 vCPUs (AMD EPYC).", "Our DFT code, r²SCAN DFPT permittivity and Born charges with their ground state (10 atoms, 30 k-points): 2.9 min on 16 vCPUs (AMD EPYC).", "Our DFT code, r²SCAN DFPT Γ-point phonons with their ground state (10 atoms, 30 k-points): 6.9 min on 16 vCPUs (AMD EPYC).", "pydefect, finite-size charge corrections, 11 runs: 2 to 4 s each on 4 vCPUs, summing to 29 s.", "Our DFT code, HSE06 single point of the perfect supercell for the step to the valence-band top (50 atoms, 1 k-point): 73 s on 16 vCPUs (Intel Xeon).", "Our DFT code, HSE06 single point with band edges for the step to the valence-band top (10 atoms, 72 k-points): 1.8 min on 16 vCPUs (Intel Xeon).", "Its runs, timed or not, include those on the perfect crystal, and the semilocal search for the defect's structures."]}}